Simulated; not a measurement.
{"formula": "BaSi4O9", "space_group": "P321", "property": "Raman spectrum", "method": {"name": "harmonic modes at Γ, from force constants, Born charges and Raman tensors by perturbation theory in r²SCAN, with Placzek's formula for a powder's areas at 532 nm and 300 K, off resonance", "program": "The DFT code, with our own scripts for the modes, their symmetries and their areas", "known_error": "In our tests on 40 insulators, half of 110 measured Raman lines were met within 1.4%, and nine in ten within 7%; the line of largest area was the one that is measured strongest in 8 of 10 crystals (whose spectra we took from memory), and no efficiency was set against a measured one."}, "notes": ["Strongest means of largest area. Widths aren't calculated, and a narrow line may stand taller.", "Only a few kinds of bond are examined in naming a mode's motion, so it may also stretch others.", "The remaining notes are on the crystal's structure and ground state.", "The measured crystal that matches it was made under high pressure, and may be only metastable at normal pressure.", "A real form can lie above another if it is made at high pressure or temperature. DFT can also misrank two forms, as r²SCAN puts rutile above anatase, and hcp Co above bcc.", "The gap in r²SCAN is typically 20 to 30% too narrow, by our tests."], "caution": "Some of these results are doubtful; see the notes after them.", "structure": {"cell": {"a": 11.266, "c": 4.487}, "sites": [["Ba", "3e", 0.3343, 0, 0], ["Si", "1a", 0, 0, 0], ["Si", "2d", "1/3", "2/3", 0.9032], ["Si", "3f", 0.8188, 0, 0.5], ["Si", "6g", 0.1477, 0.6649, 0.4125], ["O", "3f", 0.5289, 0, 0.5], ["O", "6g", 0.0713, 0.1491, 0.7657], ["O", "6g", 0.1114, 0.7863, 0.33], ["O", "6g", 0.186, 0.6018, 0.1308], ["O", "6g", 0.2586, 0.7406, 0.6759]], "relaxed_in": "r²SCAN", "starting_structure": "a measured one from the Crystallography Open Database"}, "values": {"lines_allowed_by_symmetry": 60, "strongest_line_cm-1": 593, "strongest_line_percent_of_area": 13, "strongest_line_efficiency_1e-9_per_cm_per_sr": 11, "total_efficiency_1e-9_per_cm_per_sr": 90, "lines": [{"frequency_cm-1": 58, "symmetry": "E", "area_percent_of_strongest": "<1", "kinetic_energy_and_motion": "Ba 99%"}, {"frequency_cm-1": 98, "symmetry": "E", "area_percent_of_strongest": 5, "kinetic_energy_and_motion": "Ba 91%"}, {"frequency_cm-1": 104, "symmetry": "A1", "area_percent_of_strongest": "<1", "kinetic_energy_and_motion": "Ba 80%"}, {"frequency_cm-1": 125, "symmetry": "A1", "area_percent_of_strongest": 23, "kinetic_energy_and_motion": "O 65%, Si 28%"}, {"frequency_cm-1": 125, "symmetry": "E", "area_percent_of_strongest": 29, "kinetic_energy_and_motion": "Ba 65%, O 21%"}, {"frequency_cm-1": 162, "symmetry": "E", "area_percent_of_strongest": 6, "kinetic_energy_and_motion": "O 53%, Si 43%"}, {"frequency_cm-1": 164, "symmetry": "A1", "area_percent_of_strongest": 11, "kinetic_energy_and_motion": "O 60%, Si 28%"}, {"frequency_cm-1": 167, "symmetry": "E", "area_percent_of_strongest": 11, "kinetic_energy_and_motion": "O 68%, Si 29%"}, {"frequency_cm-1": 206, "symmetry": "E", "area_percent_of_strongest": 10, "kinetic_energy_and_motion": "O 74%, Si 25%"}, {"frequency_cm-1": 218, "symmetry": "E", "area_percent_of_strongest": 3, "kinetic_energy_and_motion": "O 78%, Si 22%"}, {"frequency_cm-1": 231, "symmetry": "E", "area_percent_of_strongest": 2, "kinetic_energy_and_motion": "O 83%, Si 17%"}, {"frequency_cm-1": 248, "symmetry": "E", "area_percent_of_strongest": 5, "kinetic_energy_and_motion": "O 85%"}, {"frequency_cm-1": 257, "symmetry": "E", "area_percent_of_strongest": 9, "kinetic_energy_and_motion": "O 79%, Si 21%"}, {"frequency_cm-1": 267, "symmetry": "E", "area_percent_of_strongest": 20, "kinetic_energy_and_motion": "O 79%, Si 21%"}, {"frequency_cm-1": 276, "symmetry": "A1", "area_percent_of_strongest": 4, "kinetic_energy_and_motion": "O 70%, Si 30%"}, {"frequency_cm-1": 294, "symmetry": "E", "area_percent_of_strongest": 8, "kinetic_energy_and_motion": "O 80%, Si 20%"}, {"frequency_cm-1": 304, "symmetry": "E", "area_percent_of_strongest": 3, "kinetic_energy_and_motion": "O 80%, Si 20%"}, {"frequency_cm-1": 315, "symmetry": "A1", "area_percent_of_strongest": 10, "kinetic_energy_and_motion": "O 75%, Si 24%"}, {"frequency_cm-1": 333, "symmetry": "E", "area_percent_of_strongest": 6, "kinetic_energy_and_motion": "O 53%, Si 47%"}, {"frequency_cm-1": 352, "symmetry": "A1", "area_percent_of_strongest": 35, "kinetic_energy_and_motion": "O 80%, Si 20%"}, {"frequency_cm-1": 379, "symmetry": "E", "area_percent_of_strongest": 7, "kinetic_energy_and_motion": "O 63%, Si 37%"}, {"frequency_cm-1": 400, "symmetry": "E", "area_percent_of_strongest": 1, "kinetic_energy_and_motion": "O 51%, Si 49%"}, {"frequency_cm-1": 413, "symmetry": "A1", "area_percent_of_strongest": 38, "kinetic_energy_and_motion": "O 85%, Si 15%"}, {"frequency_cm-1": 450, "symmetry": "E", "area_percent_of_strongest": 4, "kinetic_energy_and_motion": "O 81%, Si 19%"}, {"frequency_cm-1": 460, "symmetry": "E", "area_percent_of_strongest": 3, "kinetic_energy_and_motion": "O 64%, Si 36%"}, {"frequency_cm-1": 463, "symmetry": "E", "area_percent_of_strongest": 3, "kinetic_energy_and_motion": "O 88%"}, {"frequency_cm-1": 488, "symmetry": "E", "area_percent_of_strongest": 7, "kinetic_energy_and_motion": "O 87%"}, {"frequency_cm-1": 499, "symmetry": "E", "area_percent_of_strongest": 3, "kinetic_energy_and_motion": "O 67%, Si 33%"}, {"frequency_cm-1": 503, "symmetry": "A1", "area_percent_of_strongest": "<1", "kinetic_energy_and_motion": "O 77%, Si 23%"}, {"frequency_cm-1": 505, "symmetry": "E", "area_percent_of_strongest": 2, "kinetic_energy_and_motion": "O 65%, Si 35%"}, {"frequency_cm-1": 519, "symmetry": "A1", "area_percent_of_strongest": "<1", "kinetic_energy_and_motion": "O 63%, Si 37%"}, {"frequency_cm-1": 519, "symmetry": "E", "area_percent_of_strongest": 1, "kinetic_energy_and_motion": "O 78%, Si 22%"}, {"frequency_cm-1": 521, "symmetry": "E", "area_percent_of_strongest": 8, "kinetic_energy_and_motion": "O 96%"}, {"frequency_cm-1": 538, "symmetry": "E", "area_percent_of_strongest": 3, "kinetic_energy_and_motion": "O 54%, Si 46%"}, {"frequency_cm-1": 569, "symmetry": "E", "area_percent_of_strongest": 1, "kinetic_energy_and_motion": "O 67%, Si 33%"}, {"frequency_cm-1": 585, "symmetry": "A1", "area_percent_of_strongest": 88, "kinetic_energy_and_motion": "O 91%"}, {"frequency_cm-1": 593, "symmetry": "A1", "area_percent_of_strongest": 100, "kinetic_energy_and_motion": "O 100%"}, {"frequency_cm-1": 602, "symmetry": "E", "area_percent_of_strongest": 3, "kinetic_energy_and_motion": "O 60%, Si 40%; stretches Si–O"}, {"frequency_cm-1": 603, "symmetry": "A1", "area_percent_of_strongest": 68, "kinetic_energy_and_motion": "O 99%"}, {"frequency_cm-1": 607, "symmetry": "E", "area_percent_of_strongest": 4, "kinetic_energy_and_motion": "O 70%, Si 30%; stretches Si–O"}, {"frequency_cm-1": 654, "symmetry": "E", "area_percent_of_strongest": 8, "kinetic_energy_and_motion": "O 53%, Si 47%; stretches Si–O"}, {"frequency_cm-1": 654, "symmetry": "A1", "area_percent_of_strongest": 73, "kinetic_energy_and_motion": "Si 61%, O 39%; stretches Si–O"}, {"frequency_cm-1": 683, "symmetry": "A1", "area_percent_of_strongest": 29, "kinetic_energy_and_motion": "Si 53%, O 47%; stretches Si–O"}, {"frequency_cm-1": 690, "symmetry": "E", "area_percent_of_strongest": 9, "kinetic_energy_and_motion": "Si 64%, O 36%; stretches Si–O"}, {"frequency_cm-1": 742, "symmetry": "A1", "area_percent_of_strongest": "<1", "kinetic_energy_and_motion": "Si 55%, O 45%; stretches Si–O"}, {"frequency_cm-1": 754, "symmetry": "E", "area_percent_of_strongest": 2, "kinetic_energy_and_motion": "Si 58%, O 42%; stretches Si–O"}, {"frequency_cm-1": 778, "symmetry": "E", "area_percent_of_strongest": "<1", "kinetic_energy_and_motion": "O 62%, Si 38%; stretches Si–O"}, {"frequency_cm-1": 888, "symmetry": "E", "area_percent_of_strongest": 8, "kinetic_energy_and_motion": "O 67%, Si 33%; stretches Si–O"}, {"frequency_cm-1": 910, "symmetry": "E", "area_percent_of_strongest": 4, "kinetic_energy_and_motion": "O 73%, Si 27%; stretches Si–O"}, {"frequency_cm-1": 927, "symmetry": "E", "area_percent_of_strongest": "<1", "kinetic_energy_and_motion": "O 77%, Si 23%; stretches Si–O"}, {"frequency_cm-1": 957, "symmetry": "A1", "area_percent_of_strongest": 12, "kinetic_energy_and_motion": "O 83%, Si 17%; stretches Si–O"}, {"frequency_cm-1": 961, "symmetry": "E", "area_percent_of_strongest": 3, "kinetic_energy_and_motion": "O 79%, Si 21%; stretches Si–O"}, {"frequency_cm-1": 971, "symmetry": "A1", "area_percent_of_strongest": "<1", "kinetic_energy_and_motion": "O 62%, Si 38%; stretches Si–O"}, {"frequency_cm-1": 973, "symmetry": "E", "area_percent_of_strongest": "<1", "kinetic_energy_and_motion": "O 66%, Si 34%; stretches Si–O"}, {"frequency_cm-1": 991, "symmetry": "E", "area_percent_of_strongest": 2, "kinetic_energy_and_motion": "O 70%, Si 30%; stretches Si–O"}, {"frequency_cm-1": 1008, "symmetry": "E", "area_percent_of_strongest": 14, "kinetic_energy_and_motion": "O 73%, Si 27%; stretches Si–O"}, {"frequency_cm-1": 1018, "symmetry": "E", "area_percent_of_strongest": 2, "kinetic_energy_and_motion": "O 71%, Si 29%; stretches Si–O"}, {"frequency_cm-1": 1027, "symmetry": "A1", "area_percent_of_strongest": 61, "kinetic_energy_and_motion": "O 77%, Si 23%; stretches Si–O"}, {"frequency_cm-1": 1059, "symmetry": "A1", "area_percent_of_strongest": 11, "kinetic_energy_and_motion": "O 69%, Si 31%; stretches Si–O"}, {"frequency_cm-1": 1061, "symmetry": "E", "area_percent_of_strongest": 6, "kinetic_energy_and_motion": "O 67%, Si 33%; stretches Si–O"}], "optical_modes_by_where_symmetry_allows_them": {"Raman": "19A1", "infrared": "22A2", "Raman and infrared": "41E"}, "mean_electronic_permittivity": 2.86}, "ground_state": {"method": "r²SCAN", "program": "dft", "energy_above_hull_meV_per_atom": 30, "magnetic_order": "none"}, "notes_on_the_results": {"notes": ["The line at 585 cm⁻¹ is 88% as strong as the strongest, so a small error could make them change places.", "In the vibration at 593 cm⁻¹, with the largest move of an atom taken as 0.1 Å, the first-order changes of length include −0.01 to +0.05 Å for Si–O (1.61 to 1.80 Å long, and changing most at 1.77) and −0.09 to +0.03 Å for Ba–O (2.74 to 3.14 Å long, and changing most at 2.98).", "For the three strongest lines, the sites with at least 15% of the kinetic energy are: O5 (47%) and O4 (43%) in the A1 line at 593 cm⁻¹; O3 (46%) and O1 (28%) in the A1 line at 585 cm⁻¹; Si4 (40%) and O4 (16%) in the A1 line at 654 cm⁻¹. An element's sites are numbered in the structure's order.", "Polar modes are given at their transverse frequencies, with only the Raman area that is scattered within about 15 cm⁻¹ of those. Their longitudinal and oblique waves scatter at other frequencies, up to 1105 cm⁻¹, and are left out of the lines, the total and the shares.", "A separate calculation of its harmonic spectrum, by frozen waves, found no imaginary mode at its own wavevectors.", "The remaining notes are on the crystal's structure and ground state.", "The crystal's relaxation began in space group P3 with 42 atoms in the primitive cell, and ended within 0.03 Å of the higher symmetry of space group P321.", "Another structure of this formula, one from the Materials Project in space group P-6c2, lies 21 meV per atom below the crystal."]}, "run_times": {"this_property": ["r²SCAN DFPT Γ-point phonons, permittivity and Born charges with their ground state (42 atoms, 20 k-points, further k-points of its own for the field's response): 2.5 min on 16 vCPUs (AMD EPYC).", "r²SCAN DFPT Raman tensors and χ⁽²⁾ with their ground state (42 atoms, 16 k-points, 54-point k-mesh for the density and further k-points of its own for the field's response): 2.5 min on 16 vCPUs (AMD EPYC).", "Together these used 79 vCPU-minutes."]}}